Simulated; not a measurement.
{"formula": "VS", "space_group": "P6_3/mmc", "property": "effective masses", "method": {"name": "r²SCAN without spin–orbit coupling or phonons, as the bare bands' conductivity masses, averaged over each edge's carriers at 300 K", "program": "The DFT code and BoltzTraP2 26.3.1"}, "notes": ["A carrier's mass is the harmonic mean over directions.", "The distance to the next band is the least at one k-point, among the states within 0.1 eV of the edge.", "The masses are averaged over magnetic domains.", "The moments are held in their order, which a real crystal may have lost at 300 K. Another order, even of nearly the same energy, can halve or double a heavy mass.", "The magnetic cell is 4 times as large as the crystal's primitive cell. That folds the bands, so the next band can be the same one, brought from another wavevector.", "The remaining notes are on the crystal's structure and ground state.", "A non-collinear magnetic order, of which none was calculated, may be lower.", "r²SCAN can choose the wrong magnetic order, or give one to a crystal that really has none."], "caution": "Some of these results are doubtful; see the notes after them.", "values": {"electron_mass_mₑ": 1.6, "electron_masses_by_direction_mₑ": {"in the ab plane": 6.8, "along c": 0.63}, "electron_density_of_states_mass_mₑ": 5.6, "effective_density_of_conduction_states_at_300_K_per_cm3": 3.3e+20, "distance_to_the_next_conduction_band_of_its_spin_eV": 0.0, "hole_mass_mₑ": 3.6, "hole_masses_by_direction_mₑ": {"in the ab plane": 3.1, "along c": 5.9}, "hole_density_of_states_mass_mₑ": 8.6, "effective_density_of_valence_states_at_300_K_per_cm3": 6.3e+20, "distance_to_the_next_valence_band_of_its_spin_eV": 0.0}, "structure": {"cell": {"a": 3.518, "c": 5.848}, "sites": [["V", "2a", 0, 0, 0], ["S", "2c", "1/3", "2/3", 0.25]], "relaxed_in": "r²SCAN", "starting_structure": "a calculated one from the Materials Project"}, "ground_state": {"method": "r²SCAN", "program": "dft", "energy_above_hull_meV_per_atom": 0, "magnetic_order": "antiferromagnetic"}, "notes_on_the_results": {"notes": ["The gap of these bands, 1.20 eV, is well under HSE06's, 2.67, but HSE06 can overstate the gaps of such compounds, so either may be the nearer.", "The remaining notes are on the crystal's structure and ground state.", "In its magnetic order, a distortion strains the crystal by up to 1.0% and shifts atoms by up to 0.09 Å, which is averaged out in the structure that is given.", "Without a U, the gap in r²SCAN of a compound with moments on an open d shell can be several times too narrow."], "on_the_method": {"known_error": "We have no test on magnets or on bands as narrow as its holes', whose masses depend strongly on the functional, and whose real carriers often hop as small polarons."}}, "run_times": {"this_property": ["r²SCAN single point with band energies, 7 runs (16 atoms, 216 k-points, spin-polarised): from 19 s (bands at 2 k-points) to 63 s (bands at 320 k-points) on 16 vCPUs, summing to 5.7 min.", "BoltzTraP2, band interpolation and Boltzmann transport (16 atoms, 26 bands, 709 irreducible k-points): 30 s on 4 vCPUs (AMD EPYC).", "Together these used 93 vCPU-minutes."]}}